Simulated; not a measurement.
{"property": "adsorption energy", "adsorbate": "Cr(CO)6", "adsorbate_name": "hexacarbonylchromium", "adsorbate_formula": "C6CrO6", "surface": "bare anatase TiO₂(101)", "series": ["Adsorption of the metal carbonyls on bare anatase TiO₂(101), changing the metal", "Adsorption of Cr(CO)6 on bare oxides, changing the oxide"], "definition": "The energy of the slab with one adsorbate, less those of the relaxed clean slab and the free adsorbate, so that a negative one means binding. It has no zero-point, thermal or spin–orbit term.", "method": "Plane-wave PAW DFT, with a dipole correction and Gaussian smearing of 0.01 eV, extrapolated to none. r²SCAN+rVV10 relaxed the slabs at a cutoff of 570 eV with the Γ point. rev-vdW-DF2, RPBE-D3, HSE06-D3 and ωB97M-V are self-consistent single points on those structures, at 510 eV (570 for ωB97M-V). D3 is the dftd3 library's, with zero damping for RPBE and Becke–Johnson damping for HSE06. The free adsorbate is in a box, at Γ, relaxed from a conformer that the learned potential OrbMol chose. The DFT code's cutoffs are the middle of a smooth edge, and its single points have its search for lower electronic states. The slab's runs have no spin, and that with the adsorbate was tested for a magnetic state.", "slab": "The slab was cut from the bulk crystal, with 4 corrugated layers, of which the lowest is held. Its back is bare and relaxed. Its cell has 96 O and 48 Ti, and one adsorbate on one side, which is 0.86 per nm².", "search": "The learned potential PET-MAD with D3 and another learned potential proposed poses from 240 starts and 64 further moves. DFT took a few steps in 10 trials, and went on to relax 5. The search was for the whole molecule, and didn't look for its reactions, whose products may lie much lower. Starts were put in contact, so a barrier may lie between the gas and a structure here.", "known_errors": "Against 25 measured energies of small molecules on bare MgO, TiO₂ and ZnO, r²SCAN+rVV10 passed our check. It missed them by 0.12 eV on average (20% of their mean), always binding too strongly, and changes between like cases by 0.08 eV (23%). The other methods' errors in the energies were 9% in rev-vdW-DF2, 17% in RPBE-D3, 24% in HSE06-D3 and 19% in ωB97M-V. None of those adsorbates had Cr, so this case counts as unchecked. In 76 adsorptions of molecules on silicon and, less often, its oxide and nitride, mostly weak ones, the mean differences from our values corrected to CCSD(T) were 8% (0.05 eV) for r²SCAN+rVV10, 10% for rev-vdW-DF2, 12% for ωB97M-V, 15% for RPBE-D3 and 17% for HSE06-D3. In 70 random cases, two searches that were at least as thorough as this one differed by over 0.05 eV in five (by up to 1.2 eV, or about 50%), and in a sixth only one of them found a minimum with the molecule whole. So a lower structure is missed in a few per cent or more. In 25 cases, 1.3 to 2 times the area moved the energy by 0.02 eV on average (1%), and 0.19 at most. In 27 cases on nine crystalline faces, a slab half as thick again moved it by 0.01 eV on average (1%) and 0.08 at most, but on rutile TiO₂(110) the thickness moved it by up to 0.3 eV (12%).", "adsorption_energy_eV": {"r²SCAN+rVV10": -0.87, "rev-vdW-DF2": -0.6, "RPBE-D3": -0.54, "HSE06-D3": -0.93, "ωB97M-V": -0.9}, "agreement": "The 5 functionals agree on the sign. They span 0.39 eV, or 45% of r²SCAN+rVV10's value.", "log10_of_the_desorption_rate_per_s": {"about": "Only an estimate, which takes the binding energy for the barrier. Its prefactor of 1e16 per second is assumed, and could be off by two or three powers of ten. Each 0.1 eV of error in the energy is about another, and r²SCAN+rVV10 mostly binds too strongly, so the true rate is probably higher, and may lie outside the range. A reaction may come first.", "150 °C": {"r²SCAN+rVV10": 6, "range_over_the_functionals": [5, 10]}, "300 °C": {"r²SCAN+rVV10": 8, "range_over_the_functionals": [8, 11]}}, "in_r²SCAN+rVV10": {"geometry": {"about": "A bond here is a distance within 0.4 Å of the sum of two covalent radii, or 0.3 Å with H.", "binding": "2 of its O are each bonded to 1 Ti of the surface.", "bonds_to_the_surface": {"adsorbate O (which had bonds to 1 C) to surface Ti (which had bonds to 5 O)": {"ang": [2.55, 2.55], "bond_index_ICOBI": [0.1, 0.1]}}, "height_of_its_lowest_O_over_the_outermost_O_ang": 1.59, "its_most_changed_bonds_free_and_adsorbed_ang": {"Cr–C": [[1.895, 1.87], [1.895, 1.87], [1.895, 1.914], [1.895, 1.907]]}, "largest_move_in_the_slab_but_for_H_ang": {"O": 0.04}, "shortest_distance_to_its_periodic_images_ang": 6.43}, "parts_of_the_energy_eV": {"straining_the_slab": 0.03, "straining_the_adsorbate": 0.05, "between_its_periodic_images_without_the_slab": -0.01, "joining_the_two_in_those_shapes": -0.94}, "rVV10's_term_within_the_whole_eV": -0.45, "bader_charges_e": {"net_on_the_adsorbate's_atoms": 0.01, "at_its_closest_bonds_before_and_after": {"adsorbate O (which had bonds to 1 C)": [-1.18, -1.22], "surface Ti (which had bonds to 5 O)": [2.29, 2.31]}}, "dipole_of_the_free_adsorbate_debye": 0.0, "shift_of_the_vacuum_level_on_adsorption_eV": -0.57, "other_relaxed_structures": [{"binding": "3 of its O are each bonded to 1 Ti of the surface; 1 of its C is bonded to 1 O of the surface.", "closest_bonds": ["adsorbate O (which had bonds to 1 C) to surface Ti (which had bonds to 5 O), 2.03 Å", "adsorbate C (which had bonds to 1 Cr and 1 O) to surface O (which had bonds to 2 Ti), 1.35 Å"], "energy_from_the_same_zero_eV": -0.59}, {"binding": "1 of its C is bonded to 1 Ti of the surface; 1 of its O is bonded to 1 Ti of the surface. Within the adsorbate 1 Cr–O bond formed.", "closest_bonds": ["adsorbate C (which had bonds to 1 Cr and 1 O) to surface Ti (which had bonds to 5 O), 2.55 Å", "adsorbate O (which had bonds to 1 C) to surface Ti (which had bonds to 5 O), 2.45 Å"], "energy_from_the_same_zero_eV": 0.59}], "structure": {"about": "In Å, from the slab's nearest atom, with z along the outward normal.", "cell_ang": [[11.325, 0.0, 0.0], [0.0, 10.247, 0.0], [0.0, 0.0, 34.0]], "adsorbate": ["Cr -1.90 0.70 4.23", "C -3.28 1.51 5.25", "O -4.13 1.98 5.85", "C -1.90 -0.77 5.43", "O -1.90 -1.65 6.16", "C -0.65 -0.17 3.14", "O 0.05 -0.75 2.44", "C -0.51 1.51 5.25", "O 0.33 1.98 5.85", "C -3.15 -0.17 3.14", "O -3.85 -0.75 2.44", "C -1.90 2.27 3.13", "O -1.90 3.26 2.57"], "nearest_atoms_of_the_slab": ["Ti 0.00 0.00 0.00", "Ti -3.80 0.00 0.00", "O -3.78 1.63 0.85", "O -0.01 1.63 0.85", "O 1.89 -0.50 0.17", "O -5.68 -0.50 0.17", "O -1.90 -0.49 0.19", "O -1.90 3.18 -0.58", "Ti -1.90 5.13 0.00", "O -0.01 -1.95 -0.56", "O -3.79 -1.95 -0.56", "O -0.01 4.62 0.21", "O -3.79 4.62 0.21", "O 1.88 -3.52 0.85", "O -5.67 -3.52 0.85", "Ti -0.01 2.79 -0.57", "Ti -3.78 2.79 -0.57", "O -1.90 -3.51 0.86", "Ti 1.88 -2.34 -0.57", "Ti -5.67 -2.34 -0.57"]}}, "orbital_levels_from_the_vacuum_eV": {"about": "A thin slab's edges differ from a thick crystal's, and may be those of either face. An empty level within 1.2 eV of the vacuum is left out.", "r²SCAN+rVV10": {"clean_slab_over_the_whole_zone": {"highest_filled": -7.73, "lowest_empty": -4.96}, "free_adsorbate": {"highest_filled": -6.6, "lowest_empty": -2.26}, "clean_slab_on_the_mesh": {"highest_filled": -7.85, "lowest_empty": -4.96}, "with_the_adsorbate_on_the_mesh": {"highest_filled": -6.73, "lowest_empty": -4.39, "shares_of_those_on_the_adsorbate": [0.99, 0.0]}}, "HSE06": {"clean_slab_over_the_whole_zone": {"highest_filled": -8.46, "lowest_empty": -4.55}, "free_adsorbate": {"highest_filled": -7.08, "lowest_empty": -1.84}, "clean_slab_on_the_mesh": {"highest_filled": -8.58, "lowest_empty": -4.55}, "with_the_adsorbate_on_the_mesh": {"highest_filled": -7.19, "lowest_empty": -4.0, "shares_of_those_on_the_adsorbate": [0.99, 0.0]}}}, "runs_below": "They are those on the slab with its adsorbate, and any that ran out of memory. The references' had like inputs, and are left out with their warnings. The first steps were stopped after six on purpose, which the DFT code can call a failure.", "run_times": ["relaxations with a learned potential, and not DFT (157 atoms): 46 s on one shared H100.", "search for poses with the learned potential PET-MAD-S 1.6.0 and D3 (157 atoms): 2,913 s on 16 vCPUs (AMD EPYC).", "r²SCAN+rVV10 first steps from several poses in the DFT code, 3 runs (157 atoms): 484 to 1,616 s each on 8 vCPUs (AMD EPYC, Intel Xeon).", "r²SCAN+rVV10 relaxation, 4 runs (157 atoms): 56 to 675 s each on 8 vCPUs (AMD EPYC, Intel Xeon).", "run in the DFT code that needed more memory, 5 runs: 217 to 3,459 s each on 8 vCPUs (AMD EPYC, Intel Xeon).", "r²SCAN+rVV10 single point, 4 runs (157 atoms): 307 to 541 s each on 16 vCPUs (AMD EPYC).", "rev-vdW-DF2 and RPBE single points (157 atoms): 71 s on 8 vCPUs (AMD EPYC).", "HSE06 single point (157 atoms): 664 s on 8 vCPUs (AMD EPYC).", "ωB97M-V single point (157 atoms): 2,011 s on 16 vCPUs (Intel Xeon)."]}